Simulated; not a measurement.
{"formula": "La4RhSb", "space_group": "C2/c", "property": "Mössbauer parameters", "of": {"nucleus": "121Sb"}, "method": {"name": "r²SCAN", "program": "dft", "known_error": "In our tests its isomer shifts missed 16 measured ones by 0.5 mm/s on average, and its quadrupole couplings missed 83 measured ones of various elements, three of them Sb's, by 10% in the median."}, "notes": ["The parameters are for atoms at rest. Velocities are for the γ ray of 37.13 keV. The coupling is eQVzz, for the ground level's tabulated quadrupole moment Q of −543 mb (Stone, IAEA, INDC(NDS)-0833, 2021).", "The isomer shift is against InSb, from the density at the nucleus by a straight line that is fitted to the measured shifts of 16 sites. In our tests that line put InSb itself at +0.47 mm/s, and not at zero. How well it ranks similar crystals hasn't been tested.", "Spin–orbit coupling is left out, which can move the gradients at and beside Sb. In our tests it moved some heavy elements' by next to nothing, and Bi's in Bi₂Se₃ by over half."], "values": {"sites": {"Sb": {"isomer_shift_mm_per_s": 1.21, "quadrupole_coupling_mm_per_s": -4.38, "Vzz_1e21_V_per_m2": 9.98, "asymmetry": 0.01, "Vzz_axis": "at 78° to its shortest bond (to La)"}}}, "structure": {"cell": {"a": 8.891, "b": 14.884, "c": 6.209, "beta": 115.34}, "sites": [["La", "8f", 0.1129, 0.1959, 0.0709], ["La", "8f", 0.2314, 0.4305, 0.3488], ["Rh", "4e", 0, 0.0043, 0.25], ["Sb", "4e", 0, 0.615, 0.25]], "relaxed_in": "r²SCAN", "starting_structure": "a calculated one from the Alexandria database"}, "ground_state": {"method": "r²SCAN", "program": "dft", "energy_above_hull_meV_per_atom": 102, "magnetic_order": "none"}, "notes_on_the_results": {"notes": ["By Löwdin's projections, Sb's valence shell holds 1.52 s and 3.75 p electrons, of which the p orbital along the axis of Vzz holds 1.25 electrons, and the two across it 1.25 each on average. These counts move charge from anions to cations, so they compare only between sites with like neighbours, and to about 0.03 electron. In our tests an imbalance of under 0.2 electron followed the gradient poorly. In a few test crystals an s electron was worth about −19 mm/s of shift, and a p electron +1."]}, "run_times": {"this_property": ["r²SCAN single point with electric field gradients, 2 runs (12 atoms): 25 s (288 k-points) and 49 s (588 k-points) on 16 vCPUs (Intel Xeon).", "r²SCAN single point (12 atoms, 288 k-points): 33 s on 16 vCPUs (Intel Xeon).", "Together these used 29 vCPU-minutes."]}}